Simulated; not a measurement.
{"formula": "CaMgSiO4", "space_group": "Pnma", "property": "refractive index and optical absorption", "method": {"name": "r²SCAN by independent particles, moved to HSE06's gap, without excitons, local fields, phonons or spin–orbit coupling", "program": "dft", "known_error": "In our tests on 54 crystals with direct gaps over 1.2 eV, it missed the refractive index measured below the gap by 3% on average, while Abbe numbers were about a quarter too high, and absorption near the edge was often only half the measured."}, "notes": ["The onsets share the error of HSE06's gap. In our tests on 19 crystals other than halides to which it gave over 6 eV, HSE06 missed the measured gap, mostly an edge of absorption, by 0.65 eV on average, and was usually too narrow.", "The remaining notes are on the crystal's structure and ground state.", "A crystal with this formula and space group has been made, but this one began from another, predicted structure, and needn't have the same arrangement of atoms.", "The gap in r²SCAN is typically 20 to 30% too narrow, by our tests."], "caution": "The crystal's structure or ground state is in some doubt; see the notes after the results.", "values": {"refractive_index_at_long_wavelengths": 1.69, "electronic_permittivity": 2.86, "refractive_index_at_589_nm": 1.71, "birefringence_at_long_wavelengths": 0.005, "birefringence_at_589_nm": 0.004, "abbe_number": 64, "onset_of_direct_absorption_at_1_per_μm_eV": 7.12, "onset_above_band_gap_eV": 0.46, "onset_of_direct_absorption_at_10_per_μm_eV": 7.89, "direct_absorption_at_589_nm_per_μm": 0, "efficiency_of_an_ideal_solar_cell_0.5_μm_thick_by_direct_absorption_percent": 0.0}, "measured": ["Measured: refractive index 1.649 (monticellite (olivine type), at 589 nm).", "Measured: refractive index 1.65 (monticellite, at 589 nm, single listed value).", "Measured: size of the birefringence 0.011 (monticellite, may contain up to 10% forsterite in solid solution).", "Measured: size of the birefringence 0.02 (monticellite, single crystal, at 589 nm).", "Measured: size of the birefringence 0.017 (monticellite, at 589 nm)."], "structure": {"cell": {"a": 9.054, "b": 6.77, "c": 5.167}, "sites": [["Ca", "4c", 0.1449, 0.25, 0.475], ["Mg", "4a", 0, 0, 0], ["Si", "4c", 0.3192, 0.25, 0.9676], ["O", "4c", 0.1384, 0.25, 0.9432], ["O", "4c", 0.3801, 0.25, 0.2664], ["O", "8d", 0.1188, 0.5591, 0.3132]], "relaxed_in": "r²SCAN", "starting_structure": "a calculated one from the Alexandria database"}, "ground_state": {"method": "r²SCAN", "program": "dft", "energy_above_hull_meV_per_atom": 45, "magnetic_order": "none"}, "notes_on_the_results": {"notes": ["Every transition is moved up by 0.97 eV, which makes the least direct gap 6.66 eV, as in HSE06. That is also its band gap.", "The transition across r²SCAN's least direct gap, at Γ, is forbidden or nearly so: its Kane energy 2|p|²/m is under 0.01 eV. The first transition at that point whose mean Kane energy is 1 eV or more lies 0.44 eV higher.", "Direct absorption that is under 1 per μm, but can still matter in a thick piece, begins at the least direct gap of 6.66 eV.", "The polarisations' onsets lie close together: their spread, from where one reaches 1 per μm to where all do, is 0.07 eV.", "Up to 14 eV, the mean ε₂, smoothed by 0.1 eV, has peaks of 4.3 at 9.1 eV and 3.4 at 11.0 eV.", "The remaining notes are on the crystal's structure and ground state.", "The crystal lies 45 meV per atom above another structure of this formula, a measured one (COD 2101344) in space group Pnma too but with its atoms arranged differently."]}, "run_times": {"this_property": ["HSE06 single point with band energies (28 atoms, 16 k-points, bands at 4 k-points): 26 s on 16 vCPUs (AMD EPYC).", "r²SCAN single point with independent-particle optics, 2 runs (28 atoms, 48 k-points): 30 s (1 k-point for the optics, 73 empty bands) and 11 min (98 empty bands, k·p interpolation between the k-points) on 4 vCPUs (AMD EPYC).", "Together these used 53 vCPU-minutes."]}}